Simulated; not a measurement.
{"formula": "Cu2CdSiTeSe3", "space_group": "Cm", "property": "point defect", "of": {"defect": "Se vacancy", "site": ["Se", "2a", 0.8913, 0, 0.7448]}, "method": {"name": "HSE06 supercell at one k-point, with the atoms held where r²SCAN left them after a search in PBEsol, and corrected for its size", "program": "VASP 6.6.1, with our DFT code for the band gap and the permittivities, and pydefect 0.10.1 for the correction", "known_error": "Seven anion vacancies' levels were 0.5 eV from measured ones on average."}, "notes": ["The remaining notes are on the crystal's structure and ground state.", "r²SCAN puts Cu's and Ag's filled d levels too high, so such a compound's gap is typically 0.6 to 1.1 eV too narrow, and can close."], "values": {"host_band_gap_eV": 1.37, "stable_charges": [0], "transition_levels": []}, "structure": {"cell": {"a": 8.287, "b": 8.237, "c": 6.878, "beta": 126.03}, "sites": [["Cu", "4b", 0, 0.2373, 0], ["Cd", "2a", 0.4943, 0, 0.4776], ["Si", "2a", 0.9767, 0, 0.4798], ["Te", "2a", 0.3524, 0, 0.7599], ["Se", "2a", 0.8913, 0, 0.7448], ["Se", "4b", 0.3576, 0.2779, 0.2237]], "relaxed_in": "r²SCAN", "starting_structure": "a calculated one from the Open Quantum Materials Database"}, "ground_state": {"method": "r²SCAN", "program": "our DFT code", "energy_above_hull_meV_per_atom": 21, "magnetic_order": "none"}, "notes_on_the_results": {"notes": ["Charges from +2 to −2 were calculated, in a supercell of 48 atoms whose images lie 10.7 Å apart. There, at one mean-value k-point, away from Γ, VASP relaxed 14 defect structures with PBEsol, and then, with r²SCAN, the best at each charge that the defect held. A relaxation stops, often at its first step in the second functional, once it is predicted to gain under 4 meV more in the first or 8 meV in the second, and that gain is counted. One that runs out of steps may have up to 50 meV left. The size correction (after Kumagai and Oba) uses a static permittivity of 11.2 to 12.0 by axis. Of two sites it is on the one that is lowest at a charge of +2, by 0.01 eV in PBEsol. Its other charges were started only there, and on another site its levels may differ.", "VASP then ran HSE06 on three of the defect's structures and on the perfect cell, with the atoms held. Those are the states that were stable in r²SCAN or might become so, and the hybrid hasn't tested any other charge. The valence-band top is the perfect cell's highest level, moved by r²SCAN's step from its k-point to the true top, and the gap of 1.4 eV is HSE06's by our DFT code. These values leave out spin–orbit coupling, which narrows the ground state's gap by 0.06 eV.", "The defect is neutral at every Fermi level, with no level found in the gap. No positive state was found to be stable in the gap. No negative state was found to be stable in the gap (though the crossing (0/−1) lies only 0.23 eV inside the conduction band).", "Counting from the valence-band top, the study from r²SCAN's energies, in the same gap, has no level in the gap.", "At a charge of 0, its nearest Si (at first 2.31 Å away) moves about 0.2 Å inwards, its 2 nearest Cu (at first 2.42 Å away) move about 0.7 Å outwards, and its nearest Cd (at first 2.66 Å away) moves about 0.65 Å inwards."]}, "run_times": {"this_property": ["Our DFT code, r²SCAN single point (8 atoms, 60 k-points): 6 s on 4 vCPUs (AMD EPYC 9R45).", "Our DFT code, HSE06 single point with band energies (8 atoms, 75 k-points, bands at 3 k-points): 87 s on 16 vCPUs (Intel Xeon 6975P-C).", "Our DFT code, r²SCAN single point with band energies (8 atoms, 5×5×5 k-mesh, bands at 4 k-points): 13 s on 4 vCPUs (Intel Xeon 6975P-C).", "Our DFT code, r²SCAN DFPT Γ-point phonons, permittivity and Born charges with their ground state (8 atoms, 200 k-points, further k-points of its own for the field's response): 3.0 min on 16 vCPUs (AMD EPYC).", "pydefect, finite-size charge corrections, 14 runs: 2 to 5 s each on 4 vCPUs, summing to 39 s.", "Its runs, timed or not, include those on the perfect crystal, and the semilocal search for the defect's structures."]}}